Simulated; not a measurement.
{"formula": "RbBr", "space_group": "Fm-3m", "property": "relaxed structure and ground state", "method": {"name": "MS2", "program": "VASP 6.6.1", "in_general": "The crystal is relaxed with density functional theory in VASP, a plane-wave PAW code, using MS2, a meta-GGA functional, with spin. DFT starts from a learned potential's guess (PET-MAD or PET-OMat) where that lies near the starting structure, and from the starting structure too where the guess goes far. A few collinear magnetic orders are tried wherever a moment survives, and the relaxation keeps the starting symmetry unless such an order lowers it. All this is at 0 K, for perfectly ordered crystals, without zero-point energy, spin–orbit coupling, a Hubbard U or long-range dispersion forces. VASP gives the energies, forces and stresses, and our own optimiser moves the atoms and the cell, with the stress corrected for the finite cutoff. In our tests, runs on one structure settled in states up to 0.17 eV per atom apart, and volumes were up to 8% too small."}, "structure": {"cell": {"a": 6.901}, "sites": [["Rb", "4a", 0, 0, 0], ["Br", "4b", 0.5, 0.5, 0.5]], "relaxed_in": "MS2", "starting_structure": "a measured one from the Crystallography Open Database", "before_relaxation": {"space_group": "Fm-3m", "cell": {"a": 6.877}, "sites": [["Rb", "4a", 0, 0, 0], ["Br", "4b", 0.5, 0.5, 0.5]]}}, "values": {"volume_Å3_per_atom": 41.08, "density_g_per_cm3": 3.34, "formation_energy_eV_per_atom": -1.843, "band_gap_eV": 4.89, "least_direct_gap_eV": 4.89, "magnetic_order": "none"}, "measured": ["Measured at an unlisted temperature: a = 6.877 Å (source paper unknown; COD 9009737). That cell is probably in the old kX units, and so may be 0.2% too short. The relaxed volume is 1.1% larger.", "That cell is probably in kX units, and so 0.2% too short, which makes its volume 0.6% too small."], "notes_on_the_results": {"notes": ["Relaxed RbBr: space group Fm-3m, 2 atoms in the primitive cell, 41.08 Å³ per atom, 3.34 g/cm³", "Neighbours: Rb has 6 Br at 3.45 Å [RbBr₆ octahedron]. Br has 6 Rb at 3.45 Å.", "Formation energy: −1.843 eV per atom, from bcc Rb (space group Im-3m) and solid Br₂ (space group Cmce).", "Magnetism: no moments survive from a start with parallel spins.", "Band gap (MS2): 4.89 eV, direct, at Γ."]}, "run_times": {"this_calculation": ["VASP, MS2 single point (2 atoms, 4×4×4 k-mesh, spin-polarised, light settings): 23 s on 4 vCPUs (Intel Xeon).", "The learned potential PET-OMat, finite-difference Hessian to precondition DFT's relaxation, 2 runs (2 atoms): 8 to 10 s each on 4 vCPUs.", "VASP, MS2 relaxation, 2 runs (2 atoms, 3 steps): 49 s (4×4×4 k-mesh) and 59 s (6×6×6 k-mesh) on 4 vCPUs (Intel Xeon).", "VASP, MS2 single point with band energies (2 atoms, 5×5×5 k-mesh, bands at 49 k-points): 46 s on 4 vCPUs (Intel Xeon).", "Together these used 13 vCPU-minutes."]}}